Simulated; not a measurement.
{"molecule": "MoO2ClI", "what": "The cross section and rate for the ionisation of chloroiododioxomolybdenum by electrons, with its polarisability, in the gas", "formula": "ClIMoO2", "about": "Each species is calculated as one molecule in vacuum, in its lowest form found. Molecules are chosen to fill series, and some have never been made.", "series": ["The ions of MoO2ClX, in the gas", "The ions of MoOₙClI, in the gas"], "method": {"structure": "The lowest form found of the neutral, a singlet, from starts that the learned potential OrbMol-v2 proposed. It was relaxed in ωB97X-D3(BJ), in PySCF.", "cross_section": "The binary-encounter-Bethe (BEB) model of Kim and Rudd (Phys. Rev. A 50, 3954), a formula with no fitted constant, on the binding and kinetic energies of Hartree–Fock orbitals from PySCF 2.15.1. Those are in def2-TZVP. The level with the largest share (93%) of the orbital that ωB97X-D3(BJ)'s ion lacks is moved to ωB97M-V's vertical ionisation energy, as is any that lies above that, and the others keep Hartree–Fock's energies, which are often too deep. The rates depend strongly on those levels, so they're rougher than the peak. It's the total over all the ions that a collision gives, but leaves out excitation followed by autoionisation. Orbitals of like energies are listed together. Atoms beyond Ne have that basis uncontracted, and SBKJC core potentials, after Huo and Kim (Chem. Phys. Lett. 319, 576). Ionisation from those cores is left out.", "on_G₀W₀'s_levels": "The same sum, on ωB97X-D3(BJ)'s orbitals in that basis, with their binding energies from PySCF's G₀W₀ (density-fitted, by analytic continuation), and with no level moved. Each estimates a band of the photoelectron spectrum, without spin–orbit coupling, though beyond about 20 eV a real band often breaks up into satellites. Levels that DFT puts deeper than 40 eV only keep DFT's energies, and are marked so. A level's make-up is Löwdin's, in the free atoms' orbitals.", "dipole_and_polarisability": "ωB97M-V without its VV10 term, in PySCF, with all electrons in x2c-TZVPPall and diffuse functions. The polarisability is the electronic part alone, from the dipole in small static fields."}, "checks_against_measurements": ["On 1 measured peak cross section of a transition metal's compound, BEB on Hartree–Fock's levels is off by 0.30 Å² (2.0%), but that is too few to judge. BEB on G₀W₀'s levels is off by 9.7%.", "The rates, and the cross sections away from the peak, aren't checked.", "On 23 measured first photoelectron bands of transition metals' compounds (mostly closed shells), G₀W₀ is off by a mean of 0.25 eV (2.6%) and at most 0.7 eV, which passes the limit of 5% that was set beforehand. Their deeper levels aren't checked.", "On 16 measured polarisabilities (of hydrides, halides, three metallocenes and OsO4), ωB97M-V is off by a mean of 0.31 Å³ (3.6%), which passes the limit of 6% that was set beforehand, as do its trends. It had no case like this one, so this counts as unchecked."], "vertical_ionisation_energy_eV": {"ωB97M-V": 10.3, "PBE0-D3(BJ)": 10.34, "r²SCAN-D4": 10.29, "B2GP-PLYP-D3(BJ)": 10.25, "CCSD(T)": 10.29}, "Hartree–Fock_orbitals_[binding_eV,kinetic_eV,electrons]": [[11.2, 16.2, 4, "moved to the ionisation energy"], [13.0, 23.8, 2], [13.6, 30.2, 4], [14.3, 61.6, 2], [14.7, 37.3, 2], [16.0, 56.5, 2], [16.3, 42.0, 2], [16.6, 49.4, 2], [17.7, 63.1, 2], [18.0, 54.9, 2], [25.2, 11.4, 2], [30.3, 16.1, 2], [35.0, 83.4, 4], [56.1, 50.6, 4], [57.0, 49.6, 2], [87.6, 33.1, 2], [561.7, 794.7, 4]], "BEB_cross_section_Å²": {"12 eV": 0.599, "15 eV": 1.97, "20 eV": 5.0, "30 eV": 9.23, "50 eV": 12.6, "70 eV": 13.4, "100 eV": 13.1, "200 eV": 10.5, "500 eV": 6.26, "1000 eV": 3.82}, "its_peak": {"eV": 76, "Å²": 13.4}, "BEB_rate_coefficient_for_Maxwellian_electrons_m³_per_s": {"kT = 2 eV": {"value": 3.2e-16, "with_the_methods'_highest_and_lowest_ionisation_energies": [3.1e-16, 3.3e-16]}, "kT = 3 eV": {"value": 2.7e-15, "with_the_methods'_highest_and_lowest_ionisation_energies": [2.7e-15, 2.7e-15]}, "kT = 5 eV": {"value": 1.8e-14, "with_the_methods'_highest_and_lowest_ionisation_energies": [1.8e-14, 1.8e-14]}, "kT = 10 eV": {"value": 9.3e-14, "with_the_methods'_highest_and_lowest_ionisation_energies": [9.3e-14, 9.4e-14]}}, "on_G₀W₀'s_levels": {"G₀W₀_levels_[binding_eV,kinetic_eV,electrons,make-up]": [[10.6, 17.8, 4, "88% I 5p"], [12.1, 27.9, 2, "62% I 5p, 23% O 2p"], [12.2, 45.6, 2, "51% Cl 3p, 49% O 2p"], [12.5, 32.0, 2, "70% Cl 3p"], [12.5, 50.1, 2, "60% O 2p, 35% Cl 3p"], [13.4, 39.1, 2, "47% Cl 3p, 38% O 2p"], [14.1, 52.3, 2, "43% O 2p, 31% Mo 4d"], [14.7, 44.1, 2, "35% O 2p, 33% Mo 4d"], [14.8, 51.6, 2, "53% O 2p, 39% Mo 4d"], [15.2, 62.0, 2, "57% O 2p, 28% Mo 4d"], [15.5, 53.9, 2, "57% O 2p, 36% Mo 4d"], [21.7, 11.6, 2, "91% I 5s"], [25.4, 16.4, 2, "90% Cl 3s"], [29.0, 84.9, 4, "81% O 2s"], [49.6, 50.0, 6, "95% Mo 4p", "DFT's"], [76.6, 33.1, 2, "96% Mo 4s", "DFT's"], [524.9, 793.8, 4, "100% O 1s", "DFT's"]], "BEB_cross_section_Å²": {"12 eV": 0.423, "15 eV": 2.27, "20 eV": 5.9, "30 eV": 10.6, "50 eV": 14.4, "70 eV": 15.2, "100 eV": 14.8, "200 eV": 11.8, "500 eV": 7.0, "1000 eV": 4.26}, "its_peak": {"eV": 74, "Å²": 15.2}, "BEB_rate_coefficient_for_Maxwellian_electrons_m³_per_s": {"kT = 2 eV": 3.3e-16, "kT = 3 eV": 3e-15, "kT = 5 eV": 2e-14, "kT = 10 eV": 1.1e-13}, "agreement": "Its first level, at 10.62 eV, is within 1% of ωB97M-V's vertical ionisation energy without its spin–orbit shift. Its peak is 13% above that on Hartree–Fock's levels, and its rate at kT = 3 eV is 10% above theirs."}, "in_ωB97M-V": {"dipole_moment_D": 1.43, "mean_polarisability_Å³": 13.8}, "atoms_in_ωB97X-D3(BJ)_Å": "Mo 0.000 0.000 0.000; O -0.260 -1.151 -1.163; O -1.472 0.673 0.353; Cl 0.888 -0.935 1.835; I 1.534 1.826 -0.961", "run_times": ["ωB97X-D3(BJ) relaxations of a neutral species, with its vibrations, and its single points in four functionals and with spin–orbit coupling, and its ions at that structure, its Hartree–Fock orbitals and its dipole in small fields, in PySCF (5 atoms): 949 s on 8 vCPUs (AMD EPYC).", "ωB97X-D3(BJ) single points of a neutral and its cation, with the neutral's Hartree–Fock orbitals and G0W0 levels, in PySCF (5 atoms): 94 s on 4 vCPUs (Intel Xeon)."]}